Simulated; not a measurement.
{"formula": "K2NaNiF6", "space_group": "I4/mmm", "property": "lattice thermal conductivity", "of": {"temperature_K": 300}, "method": {"name": "harmonic phonons by finite displacements in r²SCAN+U", "program": "Our DFT code for the forces and phonopy 4.13 for the interpolation, with our own scripts for the force constants and sums", "known_error": "In our tests of r²SCAN, 11 of 136 crystals with a measured structure had an imaginary mode, and in 7 crystals whose lowest mode was at 20i to 73i cm⁻¹, VASP's lay within 9 cm⁻¹ of it."}, "notes": ["Wavevectors q are in the reciprocal axes of the conventional cell.", "The remaining notes are on the crystal's structure and ground state.", "In our tests on five chlorides and bromides, the gap in r²SCAN with a U was up to 1.5 eV too narrow. We have tested no fluoride, whose gap may be several eV too narrow.", "r²SCAN+U can choose the wrong magnetic order, or give one to a crystal that really has none.", "With a U, an order of the d orbitals can distort a crystal far more than it really does."], "caution": "Some of these results are doubtful; see the notes after them.", "values": {"conductivity_W_per_m_K": null}, "structure": {"cell": {"a": 5.828, "c": 7.991}, "sites": [["K", "4d", 0, 0.5, 0.25], ["Na", "2a", 0, 0, 0], ["Ni", "2b", 0, 0, 0.5], ["F", "4e", 0, 0, 0.2771], ["F", "8h", 0.2675, 0.2675, 0]], "relaxed_in": "r²SCAN+U (U = 2.4 eV on Ni)", "starting_structure": "a calculated one from the Materials Project"}, "ground_state": {"method": "r²SCAN+U", "program": "our DFT code", "energy_above_hull_meV_per_atom": 0, "magnetic_order": "ferromagnetic", "kind_of_order_is_decided_in_this_method": false}, "notes_on_the_results": {"notes": ["No conductivity was calculated, since the Boltzmann equation needs every phonon to be real.", "There are imaginary modes at 1 of the 5 wavevectors that were calculated. The lowest calculated mode is 27i cm⁻¹ at q = (1/3, 0, 0). It has 51% of its kinetic energy on F, 33% on K and 10% on Ni, and moves the atoms mostly perpendicular to c. F moves furthest. So the crystal would distort at 0 K, unless zero-point motion prevents it. Heat can make such a structure stable, which harmonic phonons can't show.", "Its d or f orbitals are ordered, and how its modes split depends on which of their states the search found.", "The remaining notes are on the crystal's structure and ground state.", "The crystal's relaxation began in space group Fm-3m with 10 atoms in the primitive cell, and didn't keep that symmetry.", "The magnetic order is undecided, since the lowest states are too close to rank with confidence.", "The gap depends on the order: in r²SCAN+U and on the same k-points, another state, with opposed spins and no net moment, has a gap that is 0.23 eV wider."]}, "run_times": {"this_property": ["Our DFT code, r²SCAN+U single point, 2 runs (10 atoms, spin-polarised): 29 s (432 k-points) and 34 s (8×8×8 k-mesh) on 4 vCPUs (AMD EPYC).", "Our DFT code, r²SCAN+U single point, 35 runs (spin-polarised): from 38 s (10 atoms, 8×8×8 k-mesh) to 6.8 min (60 atoms, 72 k-points) on 16 vCPUs, summing to 73 min.", "Our DFT code, PBEsol+U single point, 5 runs (10 atoms, spin-polarised): from 6 s (75 k-points, light settings) to 19 s (7×7×7 k-mesh) on 4 vCPUs (AMD EPYC), summing to 49 s.", "Our DFT code, PBEsol+U search for the lowest filling of the orbitals, 2 runs (10 atoms, 16 k-points, spin-polarised, light settings): 3 to 14 s each on 4 vCPUs (AMD EPYC).", "Our DFT code, PBEsol+U relaxation (10 atoms, 75 k-points, spin-polarised, 7 steps): 15 s on 4 vCPUs (AMD EPYC).", "Our DFT code, PBEsol+U single point with band energies, 3 runs (10 atoms, 7×7×7 k-mesh, spin-polarised): from 14 s (bands at 14 k-points) to 17 s (bands at 6 k-points) on 4 vCPUs (AMD EPYC), summing to 46 s.", "Our DFT code, PBEsol+U DFPT permittivity and Born charges with their ground state (10 atoms, 192 k-points, 384-point k-mesh for the field's response in a reduced basis, 640-point k-mesh for the sum of the electric susceptibility, spin-polarised): 2.1 min on 16 vCPUs (AMD EPYC).", "phonopy, phonon spectrum and thermal properties from given force constants (10 atoms): 5 s on 4 vCPUs (AMD EPYC).", "phonopy, phonon density of states from given force constants (10 atoms): 3 s on 4 vCPUs (AMD EPYC).", "Together these used 20 vCPU-hours."]}}